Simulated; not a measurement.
{"formula": "VMnCo2", "space_group": "P4/mmm", "property": "plasma frequency and Fermi velocity", "method": {"name": "r²SCAN", "program": "The DFT code and BoltzTraP2 26.3.1", "known_error": "In our tests on 28 metals, its plasma frequencies missed the measured ones by 13% in the median and were mostly too high, most of all in the magnets Fe and FeSn, at 1.7 and 2.6 times the measured."}, "notes": ["BoltzTraP2 interpolated the bands from 364 irreducible k-points. The sums over the Fermi surface are at 300 K, without spin–orbit coupling. The plasma frequency is Drude's, unscreened. All electrons are taken to have one mean free path λ, which isn't calculated. Correlations that make electrons heavier are left out.", "These are the figures of the magnetic order that is given, and can change much with that order.", "The remaining notes are on the crystal's structure and ground state.", "r²SCAN puts the magnetic metals Cr, Fe and Co too low in energy beside many of their compounds, so one that has been made can seem unstable, most of all where that element is among its competing phases.", "r²SCAN can give a metal moments that are too large, or that the real one lacks, and can choose the wrong order."], "caution": "The crystal's structure or ground state is in some doubt; see the notes after the results.", "structure": {"cell": {"a": 3.538, "c": 3.793}, "sites": [["V", "1a", 0, 0, 0], ["Mn", "1c", 0.5, 0.5, 0], ["Co", "2e", 0, 0.5, 0.5]], "relaxed_in": "r²SCAN", "starting_structure": "a calculated one from the Alexandria database"}, "values": {"plasma_frequency_eV": 4.01, "rms_fermi_velocity_1e5_m_per_s": 3.78, "resistivity_times_mean_free_path_1e-16_ohm_m2": 13.3, "lowest_plasma_frequency_eV": 3.88, "highest_plasma_frequency_eV": 4.26, "resistivity_times_mean_free_path_along_best_axis_1e-16_ohm_m2": 11.4, "resistivity_times_mean_free_path_along_worst_axis_1e-16_ohm_m2": 14.5, "spin_polarisation_of_current_percent": -45}, "ground_state": {"method": "r²SCAN", "program": "dft", "energy_above_hull_meV_per_atom": 150, "magnetic_order": "ferrimagnetic"}, "notes_on_the_results": {"notes": ["The plasma frequency is 3.88 eV in the ab plane and 4.26 along c, with a root mean square of 4.01.", "The resistivity times λ is 14.5 × 10⁻¹⁶ Ω m² in the ab plane and 11.4 along c, with a harmonic mean of 13.3.", "The mean plasma frequency is 2.11 eV for the majority spin and 3.41 eV for the minority spin, which add in squares. In these sums the two spins have 0.03 and 0.48 states per eV and atom, with root-mean-square velocities of 8.09 and 3.32 × 10⁵ m/s. With one relaxation time, the current's spin polarisation is 45%, in favour of the minority spin.", "The remaining notes are on the crystal's structure and ground state.", "The crystal lies 150 meV per atom above another structure of this formula, one from our own calculations in space group Fm-3m."]}, "run_times": {"this_property": ["r²SCAN single point with band energies (4 atoms, 4,394 k-points, bands at 147 k-points, spin-polarised): 34 s on 4 vCPUs (AMD EPYC).", "r²SCAN single point with band energies, 2 runs (4 atoms, 4,394 k-points, spin-polarised): 12 s (bands at 320 k-points) and 14 s (bands at 364 k-points) on 16 vCPUs (AMD EPYC).", "BoltzTraP2, band interpolation and Boltzmann transport, 2 runs (4 atoms, 12 bands): 12 s (147 irreducible k-points) and 19 s (364 irreducible k-points) on 4 vCPUs (AMD EPYC).", "Together these used 11 vCPU-minutes."]}}